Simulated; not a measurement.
{"material": "Mo₀.₅W₀.₅Se₂ on MoS₂", "family": "stacked monolayers of transition-metal dichalcogenides", "design": {"first": "MoS2", "second": "Mo0.5W0.5Se2"}, "what": "The band offsets of one monolayer on another. The barrier for an electron is the second sheet's conduction edge less the first's, and for a hole the first's valence edge less the second's. Where a sheet's two faces are of different elements, the one named last faces the other sheet. A polar sheet's free structure may be given either way up. No sheet's stability was tested. Structures are Cartesian, in Å.", "method": "Each free sheet is relaxed in r²SCAN+rVV10 within its structure type, after a rough relaxation in PBEsol. Its band edges against the vacuum are HSE06's, with r²SCAN's shift by spin–orbit coupling. A slightly strained common cell, relaxed in r²SCAN+rVV10, adds the dipole that joining makes. It stands for a twisted or incommensurate stack, on which the spacing and binding depend. The sheets' mixing of states and screening of each other are left out, as are excitons, and an alloy is one ordered cell. All is in VASP, without spin polarisation.", "check_against_measurements": {"summary": "Five measured barriers for electrons, all between dichalcogenides of Mo, W or Pt, were missed by 0.07 eV on average, and the difference between two that share a sheet by 0.13 eV, against 0.29 for predicting no change. Three are differences of excitons' energies that neglect their binding, so are probably too small (Baranowski 2017, Catanzaro 2023, Zhao 2024), one is converted from a valence offset (Li 2021, with Goryca 2019's gaps), and the only one from tunnelling spectra was missed by 0.26 eV (Zhang 2025). No polar sheet, no sheet of Zr, Hf or Pd, and no gap or binding energy was checked.", "properties": {"barrier for electrons": {"bar": "missed, with only five measured junctions and four independent changes, where it asks for six of each (their error in a change was 0.13 eV, against 0.29 for predicting none)", "least_change_taken_as_resolved": "0.3 eV"}}, "failed": {"barrier for holes": "an error in a change of 1.12 eV, against a bar of 0.35 and 1.07 for predicting no change, mostly through three doubtful measurements among nine"}}, "first": {"name": "MoS2", "formula": "MoS2", "structure_type": "trigonal prisms, like MoS₂", "edges_against_the_facing_vacuum_eV": {"r2SCAN": {"valence": -6.111, "conduction": -4.344}, "HSE06": {"valence": -6.361, "conduction": -4.207}, "HSE06_with_spin_orbit_shift": {"valence": -6.286, "conduction": -4.212}}, "edges_in_this_cell's_zone": ["K", "K"], "gap_eV": 2.074, "least_direct_gap_eV": 2.074, "vacuum_rise_from_far_to_facing_side_eV": 0.0, "before_relaxing": {"symbols": ["S", "Mo", "S"], "cell": [[3.1571, 0.0, 0.0], [-1.57855, 2.734129, 0.0], [0.0, 0.0, 17.153204]], "positions": [[-0.0, 1.822753, 7.0], [0.0, 0.0, 8.576602], [-0.0, 1.822753, 10.153204]]}, "relaxed": {"symbols": ["S", "Mo", "S"], "cell": [[3.174149, 0.0, 0.0], [-1.587075, 2.748894, 0.0], [0.0, 0.0, 17.111484]], "positions": [[-0.0, 1.832596, 7.0], [-0.0, 0.0, 8.555742], [-0.0, 1.832596, 10.111484]]}}, "second": {"name": "Mo0.5W0.5Se2", "formula": "MoWSe4", "structure_type": "trigonal prisms, with the metals ordered in a 2×2 cell", "edges_against_the_facing_vacuum_eV": {"r2SCAN": {"valence": -5.431, "conduction": -3.841}, "HSE06": {"valence": -5.625, "conduction": -3.689}, "HSE06_with_spin_orbit_shift": {"valence": -5.459, "conduction": -3.7}}, "edges_in_this_cell's_zone": ["K", "K"], "gap_eV": 1.759, "least_direct_gap_eV": 1.759, "vacuum_rise_from_far_to_facing_side_eV": -0.0, "before_relaxing": {"symbols": ["Se", "Mo", "Se", "Se", "Mo", "Se", "Se", "W", "Se", "Se", "W", "Se"], "cell": [[6.7072, 0.0, 0.0], [-3.3536, 5.808606, 0.0], [0.0, 0.0, 17.349461]], "positions": [[-0.0, 1.936202, 7.0], [0.0, 0.0, 8.674731], [-0.0, 1.936202, 10.349461], [-1.6768, 4.840505, 7.0], [-1.6768, 2.904303, 8.674731], [-1.6768, 4.840505, 10.349461], [3.3536, 1.936202, 7.0], [3.3536, 0.0, 8.674731], [3.3536, 1.936202, 10.349461], [1.6768, 4.840505, 7.0], [1.6768, 2.904303, 8.674731], [1.6768, 4.840505, 10.349461]]}, "relaxed": {"symbols": ["Se", "Mo", "Se", "Se", "Mo", "Se", "Se", "W", "Se", "Se", "W", "Se"], "cell": [[6.614551, 0.000337, 0.0], [-3.306984, 5.727864, 0.0], [0.0, 0.0, 17.327171]], "positions": [[0.001063, 1.909902, 7.0], [0.004813, 0.002779, 8.663585], [0.001063, 1.909902, 10.327171], [-1.652429, 4.773834, 7.0], [-1.648679, 2.866711, 8.663585], [-1.652429, 4.773834, 10.327171], [3.306635, 1.909087, 7.002465], [-0.004978, 5.72499, 8.663585], [3.306635, 1.909087, 10.324706], [1.653143, 4.773019, 7.002465], [1.648514, 2.861058, 8.663585], [1.653143, 4.773019, 10.324706]]}}, "alignment": "type II, with electrons in MoS₂ and holes in Mo₀.₅W₀.₅Se₂, 1.28 eV apart", "barriers_from_first_into_second_eV": {"electron": 0.478, "hole": -0.793}, "stack": {"principal_strains": [[0.0005, 0.0005], [-0.0005, -0.0005]], "spacing_A": 3.487, "rigid_binding_meV_per_A2": 17.57, "rise_of_second_sheet_by_the_dipole_eV": -0.034, "before_relaxing": {"symbols": ["S", "Mo", "S", "S", "Mo", "S", "S", "Mo", "S", "S", "Mo", "S", "S", "Mo", "S", "S", "Mo", "S", "S", "Mo", "S", "S", "Mo", "S", "S", "Mo", "S", "S", "Mo", "S", "S", "Mo", "S", "S", "Mo", "S", "S", "Mo", "S", "Se", "Mo", "Se", "Se", "Mo", "Se", "Se", "W", "Se", "Se", "W", "Se", "Se", "Mo", "Se", "Se", "Mo", "Se", "Se", "W", "Se", "Se", "W", "Se", "Se", "Mo", "Se", "Se", "Mo", "Se", "Se", "W", "Se", "Se", "W", "Se"], "cell": [[11.450313, 0.0, 0.0], [-5.724652, 9.916553, 0.0], [0.0, 0.0, 23.777655]], "positions": [[-1.320789, 7.882388, 7.0], [-2.641914, 9.153741, 8.555742], [-1.320789, 7.882388, 10.111484], [1.761949, 7.119576, 7.0], [0.440824, 8.39093, 8.555742], [1.761949, 7.119576, 10.111484], [4.844687, 6.356765, 7.0], [3.523562, 7.628118, 8.555742], [4.844687, 6.356765, 10.111484], [7.927424, 5.593953, 7.0], [6.606299, 6.865306, 8.555742], [7.927424, 5.593953, 10.111484], [-0.440151, 4.831141, 7.0], [-1.761276, 6.102494, 8.555742], [-0.440151, 4.831141, 10.111484], [2.642587, 4.068329, 7.0], [1.321462, 5.339682, 8.555742], [2.642587, 4.068329, 10.111484], [5.725325, 3.305517, 7.0], [4.4042, 4.576871, 8.555742], [5.725325, 3.305517, 10.111484], [8.808062, 2.542706, 7.0], [7.486937, 3.814059, 8.555742], [8.808062, 2.542706, 10.111484], [0.440487, 1.779894, 7.0], [-0.880638, 3.051247, 8.555742], [0.440487, 1.779894, 10.111484], [3.523225, 1.017082, 7.0], [2.2021, 2.288435, 8.555742], [3.523225, 1.017082, 10.111484], [6.605963, 0.25427, 7.0], [5.284838, 1.525624, 8.555742], [6.605963, 0.25427, 10.111484], [3.964049, 9.408012, 7.0], [8.367575, 0.762812, 8.555742], [3.964049, 9.408012, 10.111484], [-4.403527, 8.6452, 7.0], [0.0, 0.0, 8.555742], [-4.403527, 8.6452, 10.111484], [1.263888, 5.127311, 16.777655], [0.307559, 6.776225, 15.11407], [1.263888, 5.127311, 13.450484], [4.126382, 3.474552, 16.777655], [3.170053, 5.123466, 15.11407], [4.126382, 3.474552, 13.450484], [-1.597791, 3.476255, 16.77519], [3.175703, 1.828026, 15.11407], [-1.597791, 3.476255, 13.452949], [1.264703, 1.823496, 16.77519], [0.313209, 3.480784, 15.11407], [1.264703, 1.823496, 13.452949], [6.988876, 1.821793, 16.777655], [6.032548, 3.470707, 15.11407], [6.988876, 1.821793, 13.450484], [4.126719, 10.085588, 16.777655], [8.895042, 1.817948, 15.11407], [4.126719, 10.085588, 13.450484], [4.127197, 0.170737, 16.77519], [3.17604, 8.439061, 15.11407], [4.127197, 0.170737, 13.452949], [1.265039, 8.434531, 16.77519], [6.038197, 0.175267, 15.11407], [1.265039, 8.434531, 13.452949], [6.989213, 8.432829, 16.777655], [6.032884, 10.081743, 15.11407], [6.989213, 8.432829, 13.450484], [-1.598606, 6.78007, 16.777655], [-2.554935, 8.428984, 15.11407], [-1.598606, 6.78007, 13.450484], [4.127533, 6.781772, 16.77519], [-2.549285, 5.133543, 15.11407], [4.127533, 6.781772, 13.452949], [6.990028, 5.129014, 16.77519], [6.038534, 6.786302, 15.11407], [6.990028, 5.129014, 13.452949]]}, "relaxed": {"symbols": ["S", "Mo", "S", "S", "Mo", "S", "S", "Mo", "S", "S", "Mo", "S", "S", "Mo", "S", "S", "Mo", "S", "S", "Mo", "S", "S", "Mo", "S", "S", "Mo", "S", "S", "Mo", "S", "S", "Mo", "S", "S", "Mo", "S", "S", "Mo", "S", "Se", "Mo", "Se", "Se", "Mo", "Se", "Se", "W", "Se", "Se", "W", "Se", "Se", "Mo", "Se", "Se", "Mo", "Se", "Se", "W", "Se", "Se", "W", "Se", "Se", "Mo", "Se", "Se", "Mo", "Se", "Se", "W", "Se", "Se", "W", "Se"], "cell": [[11.450313, 0.0, 0.0], [-5.724652, 9.916553, 0.0], [0.0, 0.0, 23.929557]], "positions": [[-1.320427, 7.88211, 7.000677], [-2.641222, 9.154645, 8.556049], [-1.319395, 7.884638, 10.113399], [1.76173, 7.119944, 7.000831], [0.441338, 8.391018, 8.557474], [1.762463, 7.117577, 10.115033], [4.845461, 6.356797, 7.001602], [3.523782, 7.627158, 8.556242], [4.847538, 6.355233, 10.110933], [7.92791, 5.593756, 7.001843], [6.60739, 6.865386, 8.555939], [7.930927, 5.595534, 10.112762], [-0.439447, 4.831577, 7.001014], [-1.760235, 6.103129, 8.557077], [-0.439925, 4.832028, 10.116029], [2.642965, 4.068728, 7.002077], [1.321551, 5.339703, 8.557431], [2.641666, 4.068617, 10.115189], [5.725572, 3.305552, 7.001634], [4.404708, 4.576336, 8.557701], [5.726489, 3.305902, 10.115677], [8.807955, 2.542371, 7.001989], [7.487359, 3.814101, 8.558114], [8.807783, 2.541515, 10.114796], [0.440139, 1.779548, 7.000437], [-0.881227, 3.051712, 8.556964], [0.437087, 1.780326, 10.110959], [3.52322, 1.017548, 7.001785], [2.201396, 2.28897, 8.556956], [3.521436, 1.020012, 10.112728], [6.605805, 0.25433, 7.002129], [5.285092, 1.526035, 8.558312], [6.605545, 0.25343, 10.115562], [3.964827, 9.407752, 7.000345], [8.367393, 0.762366, 8.557504], [3.963337, 9.404342, 10.110006], [-4.403215, 8.646047, 7.0], [-0.000428, 0.00011, 8.555311], [-4.402676, 8.646817, 10.106727], [1.263868, 5.127284, 16.92899], [0.307576, 6.775867, 15.263648], [1.263876, 5.127777, 13.596586], [4.126289, 3.474532, 16.929028], [3.169471, 5.123103, 15.264076], [4.126586, 3.474118, 13.597222], [-1.597804, 3.476094, 16.926427], [3.176238, 1.827802, 15.264569], [-1.597816, 3.476362, 13.600043], [1.26458, 1.823198, 16.926649], [0.313174, 3.481218, 15.263832], [1.267634, 1.823561, 13.603232], [6.988951, 1.82178, 16.928995], [6.032086, 3.470196, 15.264649], [6.98854, 1.822651, 13.596769], [9.851506, 0.169035, 16.929349], [8.894866, 1.818705, 15.264751], [9.851307, 0.172599, 13.601819], [4.127073, 0.17033, 16.92655], [3.175141, 8.439719, 15.264603], [4.128461, 0.168586, 13.601791], [1.265016, 8.434186, 16.926409], [6.038288, 0.17536, 15.264314], [1.263539, 8.43584, 13.600075], [-4.461094, 8.432799, 16.929557], [0.307441, 0.165509, 15.265593], [-4.461784, 8.431559, 13.604549], [-1.598569, 6.780028, 16.929118], [-2.554364, 8.428038, 15.265131], [-1.599662, 6.777369, 13.598486], [4.127379, 6.781553, 16.926663], [-2.549955, 5.133099, 15.264114], [4.12404, 6.783222, 13.603245], [6.989874, 5.128864, 16.926572], [6.037411, 6.785675, 15.265191], [6.986649, 5.126965, 13.601817]]}}, "run_times": ["r²SCAN+rVV10 relaxation of a free sheet in VASP, on 10×10 k-points (3 atoms): 214 s on 16 vCPUs (AMD EPYC).", "r²SCAN and HSE06 bands of a free sheet in VASP, on 18×18 k-points (3 atoms): 207 s on 16 vCPUs (AMD EPYC).", "r²SCAN bands of a free sheet with spin–orbit coupling in VASP, on 36×36 k-points (3 atoms): 238 s on 16 vCPUs (AMD EPYC).", "r²SCAN+rVV10 relaxation of a free sheet in VASP, on 5×5 k-points (12 atoms): 2,702 s on 16 vCPUs (Intel Xeon).", "r²SCAN and HSE06 bands of a free sheet in VASP, on 6×6 k-points (12 atoms): 463 s on 60 vCPUs (Intel Xeon).", "r²SCAN bands of a free sheet with spin–orbit coupling in VASP, on 6×6 k-points (12 atoms): 241 s on 60 vCPUs (Intel Xeon).", "r²SCAN+rVV10 search for the stack's spacing in VASP, on 2×2 k-points (75 atoms): 2,332 s on 60 vCPUs (Intel Xeon).", "r²SCAN+rVV10 relaxation of the stack in VASP, on 2×2 k-points (75 atoms): 1,528 s on 60 vCPUs (Intel Xeon).", "r²SCAN+rVV10 energy and dipole of the stack in VASP, on 2×2 k-points (75 atoms): 757 s on 60 vCPUs (Intel Xeon).", "r²SCAN+rVV10 energy and dipole of the stack's lower sheet in VASP, on 2×2 k-points (39 atoms): 1,987 s on 60 vCPUs (AMD EPYC).", "r²SCAN+rVV10 energy and dipole of the stack's upper sheet in VASP, on 2×2 k-points (36 atoms): 260 s on 60 vCPUs (Intel Xeon)."]}